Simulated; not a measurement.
{"formula": "Cd4Se3S", "space_group": "Pmn2_1", "property": "point defect", "of": {"defect": "In on Cd's site", "site": ["Cd", "2a", 0, 0.83, 0.4846]}, "method": {"name": "r²SCAN+rVV10 supercell at one k-point, searched from several starting structures in PBEsol, corrected for its size, and set against HSE06's band edges", "program": "VASP 6.6.1, with our DFT code for the band edges and the permittivity, and pydefect 0.10.1 for the correction", "known_error": "Twenty donors' levels were 0.15 eV from measured ones on average, but the seven deeper than 0.1 eV were 0.4 off and the worst 1.4; formation energies were 0.5 eV off for Schottky and Frenkel pairs, nearly all in halides, and a like calculation of neutral oxygen vacancies was 0.8 eV off."}, "notes": ["Only the nearest neighbours are listed, so longer bonds may be left out.", "The remaining notes are on the crystal's structure and ground state.", "The gap in r²SCAN+rVV10 is typically 20 to 30% too narrow, by our tests."], "caution": "Some of these results are doubtful; see the notes after them.", "structure": {"cell": {"a": 8.544, "b": 7.399, "c": 6.966}, "sites": [["Cd", "2a", 0, 0.1551, 0], ["Cd", "2a", 0, 0.83, 0.4846], ["Cd", "4b", 0.2437, 0.6707, 0.0009], ["Se", "2a", 0, 0.1633, 0.6203], ["Se", "4b", 0.2491, 0.3324, 0.1211], ["S", "2a", 0, 0.8316, 0.1202]], "relaxed_in": "r²SCAN+rVV10", "starting_structure": "a calculated one from the Alexandria database"}, "values": {"host_band_gap_eV": 1.72, "stable_charges": [1, 0], "transition_levels": [{"charges": "+1/0", "above_valence_band_eV": 1.7, "below_conduction_band_eV": 0.02, "kind": "shallow donor"}], "formation_energy_with_fermi_level_at_valence_band_top_eV": {"+1": -1.34, "0": 0.37}, "formation_energy_with_fermi_level_in_mid_gap_eV": -0.48, "growth_for_these_energies": {"favours_the_defect": "most", "chemical_potentials_from_elements_at_0_K_eV": {"In": 0.0, "Cd": -0.14}, "in_equilibrium_with": ["solid CdS from the Materials Project", "solid InSe from the Materials Project"]}}, "ground_state": {"method": "r²SCAN+rVV10", "program": "our DFT code", "energy_above_hull_meV_per_atom": 2, "magnetic_order": "none"}, "notes_on_the_results": {"notes": ["Charges from +1 to −1 were calculated, in a supercell of 48 atoms whose images lie 10.2 Å apart. There, at one mean-value k-point, away from Γ, VASP relaxed eleven defect structures with PBEsol, and then, with r²SCAN+rVV10, the best at each charge that the defect held. A relaxation stops, often at its first step in the second functional, once it is predicted to gain under 4 meV more in the first or 8 meV in the second, and that gain is counted. One that runs out of steps may have up to 50 meV left. The size correction (after Kumagai and Oba) uses a static permittivity of 9.2 to 9.8 by axis. Of three sites it is on the one that is lowest at a charge of +1, by 0.01 and 0.02 eV in PBEsol. Its other charges were started only there, and on another site its levels may differ.", "Aligned by the mean electrostatic potential, HSE06's valence-band top lies 0.29 eV below r²SCAN+rVV10's, and its conduction-band bottom 0.25 eV above r²SCAN+rVV10's, whose gap is 1.19 eV with the supercell's settings. Unless it is said below, a deep level stays put while those edges move, so its depth changes by that edge's shift.", "The level (+1/0) is shallow: no deeper state of its electron was found by a search that began in PBEsol, and a hydrogen-like model with a calculated band mass of 0.12 free-electron masses binds it by roughly 0.019 eV.", "At a charge of +1, it has 1 S at 2.48 Å and 3 Se at 2.58 Å, where Cd had 1 S at 2.54 Å and 3 Se at 2.64 Å.", "These energies put the crystal 2 meV per atom above its competing phases of other formulas, which is within the functional's error, so it is taken as level with them, which narrows the chemical potentials' range or fixes them.", "With the Fermi level at the valence-band top, the formation energy is 3.22 eV at a charge of −1. By these runs that charge is never stable, and in a larger cell the defect may not keep it.", "With the Fermi level less than 1.34 eV above the valence-band top its energy is below zero, so it would form until it had pushed the Fermi level back."]}, "run_times": {"this_property": ["Our DFT code, r²SCAN single point, 2 runs (16 atoms): 14 s (24 k-points) and 53 s (96 k-points) on 4 vCPUs (AMD EPYC).", "Our DFT code, r²SCAN single point with band energies (16 atoms, 24 k-points, bands at 54 k-points): 22 s on 16 vCPUs (AMD EPYC).", "Our DFT code, r²SCAN single point with band energies, 2 runs (16 atoms, bands at 4 k-points): 22 s (24 k-points) and 43 s (54 k-points) on 4 vCPUs (AMD EPYC).", "Our DFT code, HSE06 single point (16 atoms, 36 k-points): 3.8 min on 16 vCPUs (AMD EPYC).", "Our DFT code, r²SCAN DFPT Γ-point phonons, permittivity and Born charges with their ground state (16 atoms, 54 k-points, 250-point k-mesh for the density and further k-points of its own for the field's response): 6.5 min on 16 vCPUs (AMD EPYC).", "pydefect, finite-size charge corrections, 16 runs: 2 to 3 s each on 4 vCPUs, summing to 38 s.", "Its runs, timed or not, include those on the perfect crystal, and any on an element, but not those behind its hull of competing phases."]}}